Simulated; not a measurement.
{"formula": "Hg3Se2S", "space_group": "Cmc2_1", "property": "quasiparticle band gap", "method": {"name": "G₀W₀ from HSE06, without phonons or spin–orbit coupling", "program": "dft", "known_error": "In our tests on six crystals whose gaps in r²SCAN are too narrow to start from, G₀W₀ from HSE06 without spin–orbit coupling was 0.1 to 0.5 eV wider than the measured gap."}, "caution": "The crystal's structure or ground state is in some doubt; see the notes after the results.", "values": {"band_gap_eV": null}, "structure": {"cell": {"a": 12.867, "b": 7.407, "c": 7.009}, "sites": [["Hg", "4a", 0, 0.1567, 0], ["Hg", "8b", 0.1621, 0.3294, 0.4802], ["Se", "8b", 0.1648, 0.3302, 0.8613], ["S", "4a", 0, 0.1639, 0.3638]], "relaxed_in": "r²SCAN+rVV10", "starting_structure": "a calculated one from the Alexandria database"}, "ground_state": {"method": "r²SCAN+rVV10", "program": "dft", "energy_above_hull_meV_per_atom": 35, "band_gap_eV": 0.0, "band_gap_with_spin_orbit_eV": 0.0, "magnetic_order": "none"}, "notes_on_the_results": {"notes": ["G₀W₀ gives no result, since HSE06 leaves this crystal with no gap, or one under 0.1 eV, and so would screen it as a metal. It counts as no value, but on 24 k-points and with nothing extrapolated, the gap was 0.08 eV at the start and −0.04 in G₀W₀.", "The remaining notes are on the crystal's structure and ground state.", "The ground state's bands, in r²SCAN+rVV10, touch or overlap only slightly, and that functional can close a real gap."]}, "run_times": {"this_property": ["G₀W₀@HSE06 quasiparticle energies with their ground state (12 atoms, 24 k-points, 856 bands, 100 eV screening cutoff): 81 s on 16 vCPUs (AMD EPYC)."]}}